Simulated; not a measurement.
{"formula": "Ta2Pt3Se8", "space_group": "Pbam", "property": "relaxed structure and formation energy", "method": {"name": "r²SCAN", "program": "our DFT code", "known_error": "On compounds other than oxides and halides in our tests, it missed measured formation enthalpies by 0.06 eV per atom and volumes by 1.6% on average. Its competing phases and elements may have used any of our builds. Put on one zero, their energies agreed within 0.13 meV per atom in nine of ten, but about one magnetic run in fifty ended in another state."}, "notes": ["A learned potential took the relaxation's first steps, and DFT finished it. No distortion of lower symmetry was looked for, except any that an order of spins or orbitals brings, so the crystal may be unstable against one.", "The values with spin–orbit coupling rest on a further run, with no atom moved. All the others leave it out. In our tests on six compounds, our DFT code and VASP differed by 0.01 eV per atom on average in the coupling's effect on the formation energy.", "The hull is built from a list of measured and predicted phases of these elements, in the same method. Most of those were relaxed by a learned potential and then loosely by DFT, which in a few left the potential's cell as it was.", "In our tests the cohesive energies of 22 transition metals missed by 0.4 eV per atom on average, and a compound carries its elements' errors in proportion.", "A label such as Pt1 counts that element's sites, in the structure's order.", "The formation energy is relative to fcc Pt, bcc Ta and trigonal Se.", "Our list of phases has no other structure of this formula, so none was compared."], "values": {"formation_energy_eV_per_atom": -0.736, "energy_above_hull_meV_per_atom": 0, "cohesive_energy_eV_per_atom": 4.83, "band_gap_eV": 0.86, "gap_is_direct": false, "least_direct_gap_eV": 0.88, "density_g_per_cm3": 8.63, "volume_Å3_per_atom": 23.36, "magnetic_order": "none", "formation_energy_with_spin_orbit_eV_per_atom": -0.72, "band_gap_with_spin_orbit_eV": 0.81, "least_direct_gap_with_spin_orbit_eV": 0.83, "dimensions_of_bonding": 3, "is_polar": false, "nearest_neighbours_Å": {"Pt–Se": 2.44, "Ta–Se": 2.57}, "neighbours": {"Pt1": "4 Se (2 at 2.44 and 2 at 2.45 Å) [PtSe₄ square, angles 82 to 98°]", "Pt2": "5 Se (4 at 2.48 and 1 at 2.66 Å) and 2 Ta at 2.90 Å", "Ta": "6 Se at 2.57 to 2.65 Å and 2 Pt at 2.90 Å [TaSe₆ trigonal prism]", "Se1": "2 Pt at 2.44 and 2.66 Å and 2 Ta at 2.65 Å", "Se2": "1 Pt at 2.45 Å and 2 Ta at 2.63 Å", "Se3 and Se4": "2 Pt at 2.48 Å and 1 Ta at 2.57 to 2.58 Å"}, "shortest_distances_of_other_pairs_Å": {"Pt–Pt": 3.59, "Ta–Ta": 3.59}, "lowest_mixture_of_other_formulas": [{"formula": "Ta2PtSe6", "space_group": "C2/m", "share_of_atoms": 0.606, "formation_energy_eV_per_atom": -0.791, "structure_is_by_analogy": true}, {"formula": "PtSe2", "space_group": "P-3m1", "share_of_atoms": 0.317, "formation_energy_eV_per_atom": -0.458, "structure_is_from": "the Materials Project"}, {"formula": "TaPt3", "space_group": "P2_1/m", "share_of_atoms": 0.077, "formation_energy_eV_per_atom": -0.769, "structure_is_from": "the Materials Project"}], "energy_above_that_mixture_meV_per_atom": -52}, "structure": {"cell": {"a": 11.07, "b": 15.297, "c": 3.587}, "sites": [["Pt", "2a", 0, 0, 0], ["Pt", "4g", 0.1441, 0.2778, 0], ["Ta", "4h", 0.2006, 0.8749, 0.5], ["Se", "4g", 0.0308, 0.8418, 0], ["Se", "4g", 0.2216, 0.9996, 0], ["Se", "4h", 0.0667, 0.3747, 0.5], ["Se", "4h", 0.2347, 0.7085, 0.5]], "relaxed_in": "r²SCAN", "before_relaxation": {"source": "a calculated one from the Materials Project", "space_group": "Pbam", "cell": {"a": 11.105, "b": 15.328, "c": 3.589}, "sites": [["Pt", "2a", 0, 0, 0], ["Pt", "4g", 0.1481, 0.2757, 0], ["Ta", "4h", 0.1975, 0.8735, 0.5], ["Se", "4g", 0.0276, 0.8418, 0], ["Se", "4g", 0.221, 0.9977, 0], ["Se", "4h", 0.0706, 0.3722, 0.5], ["Se", "4h", 0.2302, 0.7072, 0.5]]}}, "notes_on_the_results": {"notes": ["Through its 4 Se, Pt1 shares edges with 4 Ta, and corners with 2 Pt (Pt–Se–Pt 125°). Through its 5 Se, Pt2 shares edges with 2 Pt and 2 Ta, and corners with 1 Pt (Pt–Se–Pt 125°) and 2 Ta. Through its 6 Se, Ta shares edges with 4 Pt and 2 Ta, and corners with 2 Pt.", "The relaxed crystal is itself among the listed phases, one from the Materials Project, and the Materials Project or the COD lists a sample in its space group.", "No moments survive from a start with parallel spins.", "The band gap is indirect, from the zone-boundary point k = (0, 0.5, 0) to Γ. At their nearest, the two edges' k-points lie 0.21 Å⁻¹ apart. The least direct gap lies at Γ. Here k is in the reciprocal axes of the conventional cell.", "At its size, the gap in r²SCAN is typically 20 to 40% too narrow, by our tests, and can be under half the real one."]}, "run_times": {"relaxation_and_ground_state": ["Our DFT code, r²SCAN single point, 2 runs (26 atoms): 35 s (24 k-points) and 53 s (20 k-points, spin-polarised) on 4 vCPUs (AMD EPYC).", "Our DFT code, r²SCAN single point, 2 runs (26 atoms): 18 s (72 k-points) and 21 s (64 k-points) on 16 vCPUs (AMD EPYC).", "Our DFT code, r²SCAN relaxation (26 atoms, 32 k-points, 5 steps): 27 s on 16 vCPUs (AMD EPYC).", "Our DFT code, r²SCAN single point with band energies, 2 runs (26 atoms, 40 k-points): 18 s (bands at 8 k-points) and 33 s (bands at 62 k-points) on 16 vCPUs (AMD EPYC).", "Our DFT code, r²SCAN+SOC single point with band energies (26 atoms, 24 k-points, bands at 10 k-points): 48 s on 16 vCPUs (AMD EPYC).", "Together these used 50 vCPU-minutes."]}}